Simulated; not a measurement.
{"formula": "Cs3PuO4(OH)2·H2O", "space_group": "P2_1/c", "property": "electric field gradients and quadrupole couplings", "method": {"name": "r²SCAN+U (U = 1 eV on Pu)", "program": "dft", "known_error": "In our tests on 74 crystals, none a known magnet or with a U, 83 quadrupole couplings lay typically 10% from the measured ones, but small ones can be far off, and in four salts with nearly degenerate d orbitals Fe's Mössbauer splittings were mostly 1.6 to 3 times too large."}, "notes": ["The gradients are for atoms at rest. Vzz is the tensor's principal value of largest size. A coupling is the size of eQVzz/h, for the isotope's tabulated quadrupole moment Q (Stone, IAEA, INDC(NDS)-0833, 2021). A site's number counts its element's sites in the structure's order.", "Spin–orbit coupling is left out, which can move the gradients at and beside Pu. In our tests it moved some heavy elements' by next to nothing, and Bi's in Bi₂Se₃ by over half.", "The gradients are those of the magnetic state, whose order, uneven filling of the orbitals or slight distortion can give a site a gradient or an asymmetry that the structure's symmetry forbids. Where it makes a site's atoms differ, the largest is given. An NQR line leaves out the hyperfine field of that order, which would split it.", "Our tests had no ²H. Where water or a CH₃, NH₃ or NH₄ group turns, a measured coupling is an average, and can be far smaller.", "The remaining notes are on the crystal's structure and ground state.", "With spin–orbit coupling a gap in r²SCAN+U is usually too narrow, so it needn't be nearer the real one than the gap without.", "r²SCAN+U can choose the wrong magnetic order, or give one to a crystal that really has none."], "caution": "Some of these results are doubtful; see the notes after them.", "values": {"sites": {"Cs1": {"Vzz_1e21_V_per_m2": -6.05, "asymmetry": 0.27, "isotope": "133Cs", "quadrupole_coupling_size_MHz": 0.502, "highest_NQR_line_MHz": 0.107}, "Cs2": {"Vzz_1e21_V_per_m2": -4.71, "asymmetry": 0.9, "isotope": "133Cs", "quadrupole_coupling_size_MHz": 0.391, "highest_NQR_line_MHz": 0.077}, "Cs3": {"Vzz_1e21_V_per_m2": -2.5, "asymmetry": 0.82, "isotope": "133Cs", "quadrupole_coupling_size_MHz": 0.208, "highest_NQR_line_MHz": 0.041}, "Pu": {"Vzz_1e21_V_per_m2": null}, "O1": {"Vzz_1e21_V_per_m2": -11.1, "asymmetry": 0.94, "Vzz_axis": "at 89° to the line to its nearest atom, an H", "isotope": "17O", "quadrupole_coupling_size_MHz": 6.86, "highest_NQR_line_MHz": 1.83}, "O2": {"Vzz_1e21_V_per_m2": 12.1, "asymmetry": 0.34, "Vzz_axis": "towards a neighbouring H", "isotope": "17O", "quadrupole_coupling_size_MHz": 7.51, "highest_NQR_line_MHz": 2.2}, "O3": {"Vzz_1e21_V_per_m2": 5.91, "asymmetry": 0.59, "Vzz_axis": "towards a neighbouring Pu", "isotope": "17O", "quadrupole_coupling_size_MHz": 3.66, "highest_NQR_line_MHz": 1.04}, "O4": {"Vzz_1e21_V_per_m2": 6.03, "asymmetry": 0.7, "Vzz_axis": "towards a neighbouring Pu", "isotope": "17O", "quadrupole_coupling_size_MHz": 3.73, "highest_NQR_line_MHz": 1.04}, "O5": {"Vzz_1e21_V_per_m2": 12.3, "asymmetry": 0.42, "Vzz_axis": "towards a neighbouring H", "isotope": "17O", "quadrupole_coupling_size_MHz": 7.61, "highest_NQR_line_MHz": 2.21}, "O6": {"Vzz_1e21_V_per_m2": 5.8, "asymmetry": 0.58, "Vzz_axis": "towards a neighbouring Pu", "isotope": "17O", "quadrupole_coupling_size_MHz": 3.59, "highest_NQR_line_MHz": 1.02}, "O7": {"Vzz_1e21_V_per_m2": 5.72, "asymmetry": 0.72, "Vzz_axis": "towards a neighbouring Pu", "isotope": "17O", "quadrupole_coupling_size_MHz": 3.54, "highest_NQR_line_MHz": 0.981}, "H1": {"Vzz_1e21_V_per_m2": 4.21, "asymmetry": 0.03, "isotope": "2H", "quadrupole_coupling_size_MHz": 0.291, "highest_NQR_line_MHz": 0.22}, "H2": {"Vzz_1e21_V_per_m2": 2.48, "asymmetry": 0.13, "isotope": "2H", "quadrupole_coupling_size_MHz": 0.172, "highest_NQR_line_MHz": 0.134}, "H3": {"Vzz_1e21_V_per_m2": 2.76, "asymmetry": 0.14, "isotope": "2H", "quadrupole_coupling_size_MHz": 0.191, "highest_NQR_line_MHz": 0.15}, "H4": {"Vzz_1e21_V_per_m2": 4.32, "asymmetry": 0.03, "isotope": "2H", "quadrupole_coupling_size_MHz": 0.299, "highest_NQR_line_MHz": 0.226}}}, "structure": {"cell": {"a": 6.737, "b": 11.73, "c": 14.089, "beta": 117.41}, "sites": [["Cs", "4e", 0.0218, 0.2203, 0.2474], ["Cs", "4e", 0.2573, 0.6226, 0.0547], ["Cs", "4e", 0.4579, 0.5399, 0.6293], ["Pu", "4e", 0.381, 0.2046, 0.5933], ["O", "4e", 0.0404, 0.018, 0.8639], ["O", "4e", 0.0723, 0.1693, 0.0087], ["O", "4e", 0.2134, 0.1148, 0.6399], ["O", "4e", 0.2767, 0.1179, 0.4674], ["O", "4e", 0.3144, 0.5762, 0.8213], ["O", "4e", 0.453, 0.7043, 0.453], ["O", "4e", 0.488, 0.2116, 0.2205], ["H", "4e", 0.0406, 0.1195, 0.0548], ["H", "4e", 0.0546, 0.0782, 0.9175], ["H", "4e", 0.0907, 0.5408, 0.7043], ["H", "4e", 0.3059, 0.5192, 0.8688]], "relaxed_in": "r²SCAN+U (U = 1 eV on Pu)", "starting_structure": "a calculated one from the Materials Project"}, "ground_state": {"method": "r²SCAN+U", "program": "dft", "energy_above_hull_meV_per_atom": 0, "magnetic_order": "ferromagnetic", "kind_of_order_is_decided_in_this_method": false}, "notes_on_the_results": {"notes": ["In 10²¹ V/m², Vzz comes out as −71.7 (asymmetry 0.15) at Pu. That isn't given as a value, since the f shell may be partly filled, and this calculation can't be relied on for which of its orbitals are filled.", "By Löwdin's projections, O1's p orbital along the axis of Vzz holds 1.88 electrons, and the two across it 1.58 each on average; O2's p orbital along the axis of Vzz holds 1.47 electrons, and the two across it 1.76 each on average; O5's p orbital along the axis of Vzz holds 1.46 electrons, and the two across it 1.76 each on average. These counts move charge from anions to cations, so they compare only between sites with like neighbours, and to about 0.03 electron. In our tests such counts followed large changes of a gradient, but not always those of about 10%.", "Where the asymmetry is near 1, Vzz's sign and axis say little.", "The remaining notes are on the crystal's structure and ground state.", "The ground state's moments on plutonium are the spins alone, without the orbital moments that spin–orbit coupling brings. The real moments on plutonium, and their order, may be quite different, or they may vanish.", "The magnetic order is undecided, since the lowest states are too close to rank with confidence.", "The electrons with a U may settle in several states, and this is the lowest that a search found in this cell.", "The ground state's band edges weren't searched for again with spin–orbit coupling, so its gap with that may be too wide."]}, "run_times": {"this_property": ["r²SCAN+U single point with electric field gradients (60 atoms, 54 k-points, spin-polarised): 2.5 min on 16 vCPUs (AMD EPYC).", "r²SCAN+U single point (60 atoms, 54 k-points, spin-polarised): 2.8 min on 16 vCPUs (AMD EPYC).", "Together these used 85 vCPU-minutes."]}}